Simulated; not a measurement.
{"formula": "K7Nb(SO4)6", "space_group": "R-3", "property": "elastic stiffness", "method": {"name": "r²SCAN, from the stresses under strains of about 1% with the atoms relaxed, at 0 K", "program": "dft", "known_error": "In our tests of r²SCAN on semiconductors and insulators without moments, the bulk modulus was typically 6% from the measured one (167 crystals), and the shear modulus 4%, mostly too high (57)."}, "notes": ["The constants are the independent ones, in Voigt's notation, with x along a and y in the plane of a and b.", "The first three moduli are a polycrystal's, as Hill's means of Reuss's and Voigt's bounds, and they give the sound speeds and the Debye temperature. The hydrostatic bulk modulus is a single crystal's, in the limit of zero pressure. The minimum conductivity is Cahill's estimate of what vibrations alone would carry in the same solid fully disordered, at high temperature, and isn't the crystal's.", "An elastically stable crystal can still have unstable vibrations.", "The remaining notes are on the crystal's structure and ground state.", "In a wide-gap oxide of Ti, V, Nb, Ta, Mo or W, the gap in r²SCAN is typically 0 to 15% below the measured edge of absorption, by our tests."], "structure": {"cell": {"a": 15.263, "c": 9.234}, "sites": [["K", "3a", 0, 0, 0], ["K", "18f", 0.0497, 0.447, 0.7814], ["Nb", "3b", 0, 0, 0.5], ["S", "18f", 0.0333, 0.1914, 0.7249], ["O", "18f", -0.0042, 0.7385, 0.3347], ["O", "18f", 0.0114, 0.8473, 0.1325], ["O", "18f", 0.0149, 0.9026, 0.3775], ["O", "18f", 0.0887, 0.8579, 0.7235]], "relaxed_in": "r²SCAN", "starting_structure": "a measured one from the Crystallography Open Database"}, "values": {"bulk_modulus_GPa": 26.9, "shear_modulus_GPa": 14.8, "young_modulus_GPa": 37.4, "poisson_ratio": 0.27, "elastically_stable": true, "elastic_constants_GPa": {"C11": 48.1, "C12": 17.6, "C13": 19.1, "C33": 36.0, "C44": 19.8, "C14": -2.6, "C15": 6.1}, "density_g_per_cm3": 2.52, "hydrostatic_bulk_modulus_GPa": 26.7, "bulk_modulus_bounds_GPa": [26.7, 27.1], "shear_modulus_bounds_GPa": [13.4, 16.1], "universal_anisotropy_index": 0.98, "bulk_over_shear_modulus": 1.82, "young_moduli_along_x_y_z_GPa": [33.1, 33.1, 24.9], "linear_compressibilities_along_x_y_z_per_TPa": [10.3, 10.3, 16.8], "longitudinal_sound_speed_km_per_s": 4.3, "transverse_sound_speed_km_per_s": 2.42, "mean_sound_speed_km_per_s": 2.69, "debye_temperature_K": 316, "minimum_lattice_thermal_conductivity_W_per_m_K": 0.79}, "ground_state": {"method": "r²SCAN", "program": "dft", "energy_above_hull_meV_per_atom": 0, "magnetic_order": "none"}, "run_times": {"this_property": ["r²SCAN relaxation in a fixed cell for the elastic constants, 5 runs (38 atoms, 32 k-points): from 19 s (5 steps) to 59 s (7 steps) on 16 vCPUs (AMD EPYC), summing to 3.5 min."]}}